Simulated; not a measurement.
{"material": "amorphous SiO₂/largely crystalline HfO₂ with an oxide layer of 50% Mg and 50% Sr, at 10.9×10¹⁴ cations/cm²", "family": "thinner and thicker dipole layers between amorphous silica and largely crystalline hafnia", "design": {"dopant": "Mg", "codopant": "Sr", "share": 50, "cations": 12}, "added_cations_1e14_per_cm2": {"Mg": 5.44, "Sr": 5.44}, "method": "Learned potentials made this structure. NEP89 quenched the two films, and PET-MAD relaxed them, and then, with every mass set to 25 u, melted the middle of the stack at 5000 K, held it at 3200 K for 4.5 ps, cooled it to 1400 K in 9 ps and then to 100 K, and relaxed it. r²SCAN at 500 eV (PAW, Γ point, dipole correction) then relaxed it for up to 12 steps, towards 0.12 eV/Å. Atoms tagged 0 stayed where the potentials put them, and those tagged 2 moved as one body. The undoped stacks' and crystalline oxides' values were calculated beforehand in the DFT code, with the same PAW files. A threshold shift is the vacuum step of a blank, which is the same stack with a layer of HfO₂, less this stack's. The blank's layer has as many cations as this one. What HSE06 adds to the blank is taken from a blank with eight. No cell was tested for whether bonds still join the silica to the hafnia.", "check_against_measurements": "At this dose the method failed its check. With La, Al and Y, mean shifts from the blank were 0.37 V off, where predicting no shift gives 0.29, though the three came out in the measured order. From the stack with no layer, which wasn't the check's zero, they were 0.20 V off. The measured values were interpolated or scaled from other doses, and the other elements and quantities are unchecked at this one. Measured with Mg alone, in other stacks: −0.2 V (Ritzenthaler et al., ICICDT 2015) and −0.5 V (Sato et al., VLSI Symposium 2008), both at unknown doses. Measured with Sr alone, in other stacks: the most negative of five caps of unknown dose (Kirsch et al., Applied Physics Letters, 2008), whose shifts were 0.25 to 0.6 V in size (Sivasubramani et al., VLSI Symposium 2007).", "limits": "There is no silicon channel, gate metal or fixed charge, and the layer was put at the interface by hand. The potentials have no explicit long-range electrostatics. PET-MAD's energies favour large dipoles more than r²SCAN's do, so it probably exaggerates differences between layers. The slab's free faces can set its gap. The melt's height is fixed by an assumed volume for each oxide, which the added thickness mostly repeats.", "note": "This is one small glass. Its step scatters from glass to glass by 0.6 to 1.2 V, depending on the layer, so only the mean of many is a prediction. A state's shares are as the DFT code divides it among the atoms, and another division would give other shares.", "zero_of_the_shifts": "The blank only adds HfO₂ to HfO₂, which should shift nothing, yet its vacuum step lies 0.41 ± 0.05 V from that of the stack with no layer, for an unknown cause. So the zero of these shifts is unsure by about that much, and those from the blank were mostly more negative than the measured ones.", "threshold_shift_of_all_cells_V": {"mean": -1.234, "standard_error": 0.091, "cells": 128, "mean_from_the_stack_with_no_layer": -0.824}, "r2SCAN": {"vacuum_step_hafnia_less_silica_eV": -0.911, "slab_gap_eV": 4.287, "highest_filled_state_shares": {"O": 0.92, "Si": 0.01, "Hf": 0.03, "Sr": 0.03, "Mg": 0.01}, "lowest_empty_state_shares": {"O": 0.61, "Si": 0.03, "Hf": 0.22, "Sr": 0.09, "Mg": 0.05}, "threshold_shift_V": -0.146, "largest_force_left_eV_per_angstrom": 0.309, "dopants": {"Mg": {"effective_coordination_number": 4.45, "oxygen_bond_angstrom": 2.041, "share_of_its_oxygens_on_Si": 0.32, "share_of_its_oxygens_on_Hf": 0.73}, "Sr": {"effective_coordination_number": 5.39, "oxygen_bond_angstrom": 2.563, "share_of_its_oxygens_on_Si": 0.62, "share_of_its_oxygens_on_Hf": 0.38}}, "Si_O_Si_bridges": 42, "oxygens_on_one_Si": 12, "O_O_bonds": 0}, "structure_from_the_learned_potentials": {"cell_angstrom": [10.5, 10.5, 30.0], "elements": "O Si O O Si O O O Si O O O Si Si O O Si O O Si Si Si O O O O O O O Si Si O O Si O Si Si O Si O O O O O O O Si O O Si O Si O Si O Si O O O Si O O O Si O O Si Si O O O O O O Hf O O Hf O Hf O Hf O O Hf O O O O O O Hf O O Hf Hf O O Hf O Hf O O O O O O Hf Hf Hf O Hf O Hf Hf O Hf O O O O Hf O O O Hf Hf O O Hf O O O Hf O O Hf O O O Hf O O O O O O Sr Mg Sr Mg O O Sr Sr Mg O Mg O O Mg O O O O Sr Mg Sr", "tags": "111010011110011110000000011011011100110100001000111110100110100100001011222122221211212122112121111122112111112221121122112212211222121112221221111111111111111111111111", "positions_angstrom": [[10.153, 0.033, 13.054], [9.068, 9.676, 12.272], [5.961, 6.148, 9.376], [5.727, 4.44, 7.544], [3.088, 8.084, 11.119], [9.86, 3.636, 6.144], [4.069, 10.345, 7.883], [7.827, 7.565, 10.654], [2.238, 2.083, 11.045], [6.843, 3.768, 9.836], [2.881, 9.593, 11.661], [3.89, 1.062, 5.54], [5.192, 7.603, 6.328], [6.647, 0.92, 12.679], [0.015, 3.419, 12.793], [3.203, 5.794, 9.42], [1.605, 6.197, 9.569], [2.062, 2.992, 5.893], [9.553, 6.292, 6.302], [6.739, 4.906, 8.702], [4.602, 10.347, 6.338], [10.162, 10.208, 6.77], [0.714, 2.523, 8.08], [4.682, 3.587, 5.456], [3.867, 2.398, 7.799], [9.247, 8.085, 12.731], [2.391, 1.328, 12.608], [0.279, 1.008, 5.973], [8.727, 1.999, 9.348], [8.496, 8.636, 9.611], [3.622, 2.554, 6.179], [0.784, 5.247, 10.596], [7.003, 1.539, 14.098], [8.304, 6.863, 12.065], [6.201, 0.14, 6.505], [4.479, 6.776, 9.172], [1.974, 2.16, 16.627], [0.737, 1.671, 10.464], [4.22, 1.172, 8.825], [3.272, 1.227, 10.099], [7.399, 4.626, 5.568], [4.439, 8.884, 5.63], [8.222, 4.952, 8.015], [5.248, 6.187, 5.534], [5.842, 1.396, 9.263], [1.017, 6.368, 8.01], [5.783, 4.693, 5.951], [9.318, 7.638, 8.638], [9.209, 5.516, 12.018], [0.253, 4.911, 12.182], [3.329, 7.176, 12.397], [3.523, 0.118, 12.781], [7.472, 9.98, 12.589], [8.778, 4.847, 6.468], [5.065, 0.54, 12.407], [7.301, 9.563, 7.008], [8.658, 9.953, 6.229], [2.688, 3.54, 11.369], [4.619, 6.456, 14.762], [10.303, 7.266, 7.394], [7.199, 1.849, 11.483], [10.142, 0.188, 8.324], [4.367, 7.405, 7.699], [7.165, 2.178, 9.89], [7.586, 9.566, 8.61], [0.325, 8.695, 6.74], [10.347, 1.604, 9.092], [0.586, 2.57, 6.465], [1.066, 5.784, 13.296], [6.732, 8.081, 6.605], [9.245, 9.669, 10.639], [1.721, 7.688, 10.297], [8.632, 9.436, 22.53], [5.132, 6.713, 22.729], [1.633, 8.187, 24.114], [7.77, 8.266, 19.355], [3.374, 1.791, 24.538], [10.379, 0.35, 23.008], [5.125, 4.183, 22.532], [10.379, 5.599, 23.015], [3.45, 1.399, 16.755], [5.134, 8.186, 24.119], [5.069, 10.417, 18.734], [10.438, 5.394, 20.95], [6.88, 0.349, 23.016], [3.415, 6.492, 17.197], [6.878, 1.788, 24.544], [10.274, 2.99, 20.146], [10.382, 9.482, 24.482], [1.63, 6.712, 22.727], [1.976, 3.51, 15.738], [8.652, 4.128, 20.463], [1.629, 1.463, 22.722], [8.702, 0.539, 18.9], [8.626, 2.935, 24.119], [1.6, 3.93, 20.313], [3.364, 5.31, 20.839], [5.624, 3.972, 15.691], [0.423, 9.618, 16.739], [10.217, 8.256, 20.551], [1.626, 2.934, 24.116], [6.885, 9.482, 24.492], [10.043, 7.69, 17.544], [1.613, 8.463, 15.808], [3.382, 7.043, 24.538], [3.246, 10.46, 20.765], [6.819, 5.37, 20.894], [5.115, 3.804, 20.275], [8.677, 9.676, 20.398], [5.116, 5.696, 16.421], [10.378, 1.788, 24.54], [3.38, 5.599, 23.013], [8.631, 6.713, 22.728], [6.666, 1.136, 18.87], [1.509, 9.491, 20.42], [8.629, 1.466, 22.726], [10.452, 6.737, 19.317], [1.47, 5.331, 18.834], [3.384, 9.485, 24.49], [10.383, 7.04, 24.543], [1.113, 10.238, 18.551], [6.728, 6.627, 19.274], [5.137, 9.433, 22.533], [5.13, 1.462, 22.73], [6.722, 6.668, 17.222], [8.633, 8.186, 24.116], [6.879, 5.598, 23.017], [8.685, 5.584, 19.044], [4.987, 7.662, 19.723], [3.379, 0.349, 23.012], [6.87, 4.231, 24.493], [1.636, 9.434, 22.529], [6.653, 8.823, 15.493], [5.126, 2.937, 24.118], [5.14, 5.188, 18.782], [10.455, 0.28, 20.902], [3.419, 6.492, 19.178], [8.62, 4.185, 22.535], [6.884, 7.039, 24.544], [1.626, 4.184, 22.533], [8.242, 7.715, 16.255], [10.372, 4.231, 24.489], [3.375, 4.234, 24.49], [3.292, 2.831, 20.385], [0.911, 1.054, 15.907], [1.59, 2.385, 18.248], [6.761, 1.206, 16.906], [5.521, 8.137, 13.384], [0.021, 1.369, 19.108], [1.047, 5.818, 16.042], [7.501, 0.148, 15.476], [5.141, 2.549, 18.65], [7.098, 2.873, 20.144], [1.252, 8.293, 13.458], [7.827, 4.351, 14.032], [5.064, 9.509, 20.487], [8.953, 6.235, 15.286], [0.582, 1.696, 13.622], [4.408, 8.041, 10.183], [7.041, 6.409, 12.906], [3.51, 1.344, 18.965], [3.552, 9.859, 14.166], [1.956, 7.788, 19.487], [9.147, 9.573, 15.871], [6.859, 0.046, 20.842], [4.187, 9.369, 16.472], [5.206, 2.351, 16.603], [3.367, 4.888, 13.218]]}, "structure_after_r2SCAN": {"cell_angstrom": [10.5, 10.5, 30.0], "elements": "O Si O O Si O O O Si O O O Si Si O O Si O O Si Si Si O O O O O O O Si Si O O Si O Si Si O Si O O O O O O O Si O O Si O Si O Si O Si O O O Si O O O Si O O Si Si O O O O O O Hf O O Hf O Hf O Hf O O Hf O O O O O O Hf O O Hf Hf O O Hf O Hf O O O O O O Hf Hf Hf O Hf O Hf Hf O Hf O O O O Hf O O O Hf Hf O O Hf O O O Hf O O Hf O O O Hf O O O O O O Sr Mg Sr Mg O O Sr Sr Mg O Mg O O Mg O O O O Sr Mg Sr", "tags": "111010011110011110000000011011011100110100001000111110100110100100001011222122221211212122112121111122112111112221121122112212211222121112221221111111111111111111111111", "positions_angstrom": [[9.988, 0.021, 13.056], [8.922, 9.648, 12.277], [5.944, 6.128, 9.383], [5.727, 4.44, 7.544], [3.0, 8.121, 11.024], [9.86, 3.636, 6.144], [4.069, 10.345, 7.883], [7.696, 7.607, 10.57], [2.185, 2.049, 11.007], [6.84, 3.768, 9.841], [2.806, 9.616, 11.585], [3.89, 1.062, 5.54], [5.192, 7.603, 6.328], [6.522, 0.883, 12.681], [-0.317, 3.431, 12.572], [3.188, 5.808, 9.427], [1.59, 6.214, 9.541], [2.062, 2.992, 5.893], [9.553, 6.292, 6.302], [6.739, 4.906, 8.702], [4.602, 10.347, 6.338], [10.162, 10.208, 6.77], [0.714, 2.523, 8.08], [4.682, 3.587, 5.456], [3.867, 2.398, 7.799], [9.027, 8.046, 12.731], [2.288, 1.36, 12.57], [0.279, 1.008, 5.973], [8.713, 1.984, 9.384], [8.482, 8.638, 9.597], [3.622, 2.554, 6.179], [0.703, 5.289, 10.527], [6.897, 1.458, 14.113], [8.094, 6.876, 11.973], [6.201, 0.14, 6.505], [4.479, 6.776, 9.172], [0.9, 1.768, 16.524], [0.698, 1.611, 10.458], [4.22, 1.172, 8.825], [3.251, 1.212, 10.08], [7.399, 4.626, 5.568], [4.439, 8.884, 5.63], [8.222, 4.952, 8.015], [5.248, 6.187, 5.534], [5.835, 1.393, 9.269], [1.017, 6.368, 8.01], [5.783, 4.693, 5.951], [9.318, 7.638, 8.638], [9.043, 5.569, 11.832], [0.057, 4.92, 12.036], [3.138, 7.154, 12.272], [3.365, 0.122, 12.757], [7.304, 9.944, 12.495], [8.778, 4.847, 6.468], [4.927, 0.543, 12.461], [7.301, 9.563, 7.008], [8.658, 9.953, 6.229], [2.568, 3.539, 11.218], [4.072, 6.467, 14.742], [10.303, 7.266, 7.394], [7.082, 1.895, 11.529], [10.142, 0.188, 8.324], [4.367, 7.405, 7.699], [7.148, 2.174, 9.912], [7.586, 9.566, 8.61], [0.325, 8.695, 6.74], [10.347, 1.604, 9.092], [0.586, 2.57, 6.465], [0.848, 5.702, 13.221], [6.732, 8.081, 6.605], [9.22, 9.634, 10.658], [1.658, 7.744, 10.171], [7.619, 8.973, 22.287], [4.12, 6.25, 22.486], [0.62, 7.725, 23.872], [6.914, 7.857, 18.853], [2.362, 1.329, 24.296], [9.366, -0.112, 22.766], [4.113, 3.721, 22.29], [9.366, 5.137, 22.773], [2.394, 1.105, 16.67], [4.122, 7.724, 23.876], [4.083, 10.034, 18.532], [9.468, 4.938, 20.713], [5.868, -0.114, 22.773], [2.475, 6.002, 16.945], [5.866, 1.326, 24.301], [9.248, 2.539, 19.96], [9.37, 9.02, 24.239], [0.618, 6.25, 22.484], [0.736, 2.917, 15.369], [7.663, 3.705, 20.234], [0.616, 1.001, 22.48], [7.694, 0.128, 18.631], [7.614, 2.473, 23.877], [0.604, 3.459, 20.029], [2.419, 4.874, 20.58], [4.168, 3.621, 15.308], [-0.287, 9.172, 16.616], [9.23, 7.824, 20.298], [0.614, 2.472, 23.873], [5.873, 9.02, 24.249], [9.353, 7.259, 17.347], [1.077, 8.207, 15.685], [2.369, 6.58, 24.296], [2.267, 10.025, 20.568], [5.839, 4.968, 20.649], [4.117, 3.412, 20.056], [7.685, 9.232, 20.11], [4.217, 5.323, 16.234], [9.366, 1.326, 24.297], [2.368, 5.137, 22.771], [7.619, 6.251, 22.485], [5.66, 0.762, 18.65], [0.527, 9.057, 20.219], [7.616, 1.003, 22.484], [9.542, 6.28, 19.118], [0.555, 4.917, 18.604], [2.372, 9.023, 24.247], [9.371, 6.578, 24.3], [0.264, 9.92, 18.418], [5.81, 6.213, 19.002], [4.125, 8.971, 22.291], [4.118, 0.999, 22.487], [5.924, 6.143, 16.986], [7.621, 7.724, 23.874], [5.867, 5.136, 22.774], [7.753, 5.175, 18.824], [4.067, 7.266, 19.412], [2.367, -0.113, 22.77], [5.857, 3.769, 24.25], [0.624, 8.972, 22.286], [6.016, 8.566, 15.495], [4.114, 2.474, 23.875], [4.223, 4.795, 18.528], [9.417, -0.173, 20.656], [2.479, 6.06, 18.932], [7.608, 3.723, 22.292], [5.871, 6.576, 24.301], [0.614, 3.721, 22.29], [7.502, 7.334, 16.229], [9.359, 3.768, 24.247], [2.363, 3.772, 24.248], [2.3, 2.398, 20.171], [-0.122, 0.604, 15.981], [0.513, 2.148, 18.102], [5.704, 0.88, 16.676], [5.242, 8.018, 13.313], [-1.001, 0.949, 18.881], [0.274, 5.491, 15.77], [6.912, -0.092, 15.52], [4.143, 2.172, 18.448], [6.105, 2.458, 19.935], [1.113, 8.242, 13.358], [7.72, 4.137, 13.52], [4.057, 9.081, 20.254], [8.266, 5.9, 15.169], [0.266, 1.82, 13.637], [4.381, 8.048, 10.178], [6.785, 6.323, 12.686], [2.523, 0.9, 18.784], [3.27, 9.813, 14.111], [1.044, 7.357, 19.345], [8.443, 9.149, 15.768], [5.87, -0.437, 20.577], [3.608, 8.928, 16.333], [4.12, 2.011, 16.39], [3.212, 4.839, 13.051]]}, "run_times": ["melt and quench of 2 cells with the learned potential PET-MAD, 64 runs (168 atoms): 3,238 to 5,884 s each on 4 vCPUs (AMD EPYC, Intel Xeon).", "r²SCAN relaxation, 128 runs (168 atoms): 125 to 979 s each on 16 vCPUs (AMD EPYC, Intel Xeon).", "HSE06 single point, 4 runs (168 atoms): 448 to 914 s each on 16 vCPUs (AMD EPYC, Intel Xeon)."]}